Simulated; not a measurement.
{"formula": "FeCu", "space_group": "Cmme", "property": "relaxed structure and formation energy", "method": {"name": "r²SCAN", "program": "dft", "known_error": "On magnetic metals in our tests, it missed measured formation enthalpies by 0.08 eV per atom and volumes by 2% on average. Its competing phases and elements may have used any of our builds. Put on one zero, their energies agreed within 0.13 meV per atom in nine of ten, but about one magnetic run in fifty ended in another state."}, "notes": ["A learned potential took the relaxation's first steps, and DFT finished it. No distortion of lower symmetry was looked for, except any that an order of spins or orbitals brings, so the crystal may be unstable against one.", "The hull is built from a list of measured and predicted phases of these elements, in the same method. Most of those were relaxed by a learned potential and then loosely by DFT, which in a few left the potential's cell as it was.", "In our tests the cohesive energies of 22 transition metals missed by 0.4 eV per atom on average, and a compound carries its elements' errors in proportion.", "The states at the Fermi level are averaged over about 0.1 eV.", "The formation energy is relative to ferromagnetic bcc Fe and fcc Cu.", "r²SCAN puts the magnetic metals Cr, Fe and Co too low in energy beside many of their compounds, so one that has been made can seem unstable, most of all where that element is among its competing phases. In our tests, the formation energies of CoSb, Co₂P, Zr₂Co, HfCo₂, FeGe, FeSi and Cr₃Si lay about 0.1 to 0.2 eV per atom above measured ones, but those of Pt's alloys with Cr or Fe (CrPt₃, FePt, FePt₃ and Fe₃Pt) lay about as far below.", "r²SCAN can give a metal moments that are too large, or that the real one lacks, and can choose the wrong order."], "structure": {"cell": {"a": 3.242, "b": 3.749, "c": 7.723}, "sites": [["Fe", "4g", 0, 0.25, 0.1257], ["Cu", "4g", 0, 0.25, 0.6225]], "relaxed_in": "r²SCAN", "before_relaxation": {"source": "a calculated one from the Alexandria database", "space_group": "Cmme", "cell": {"a": 2.968, "b": 3.961, "c": 8.045}, "sites": [["Fe", "4g", 0, 0.25, 0.1217], ["Cu", "4g", 0, 0.25, 0.6259]]}}, "values": {"formation_energy_eV_per_atom": 0.065, "energy_above_hull_meV_per_atom": 65, "cohesive_energy_eV_per_atom": 4.21, "band_gap_eV": 0.0, "states_at_fermi_level_per_eV_per_atom": 0.47, "unenhanced_sommerfeld_coefficient_mJ_per_K2_per_mol_of_atoms": 1.11, "density_g_per_cm3": 8.45, "volume_Å3_per_atom": 11.73, "magnetic_order": "antiferromagnetic", "kind_of_order_is_decided_in_this_method": true, "net_moment_μB_per_formula_unit": 0.0, "dimensions_of_bonding": 3, "is_polar": false, "nearest_neighbours_Å": {"Cu–Cu": 2.48, "Fe–Fe": 2.48}, "neighbours": {"Fe": "8 Fe (4 at 2.48, 2 at 2.53 and 2 at 2.70 Å) and 4 Cu (2 at 2.53 and 2 at 2.70 Å) [cuboctahedron]", "Cu": "8 Cu (4 at 2.48, 2 at 2.49 and 2 at 2.66 Å) and 4 Fe (2 at 2.53 and 2 at 2.70 Å) [cuboctahedron]"}, "lowest_mixture_of_other_formulas": [{"formula": "Cu", "share_of_atoms": 0.5}, {"formula": "Fe", "share_of_atoms": 0.5}], "energy_above_that_mixture_meV_per_atom": 65}, "measured": ["Measured on FeCu (alloy, Fm-3m): formation enthalpy 25.99 kJ/mol, or 0.1347 eV/atom (DSC heat of decomposition into Fe and Cu).", "Measured on FeCu (alloy, Fm-3m): formation enthalpy 25.99 kJ/mol (DSC heat of decomposition into Fe and Cu).", "Measured on FeCu (alloy, Fm-3m): saturation moment per atom 1.162 μB (0 K, saturation magnetization)."], "notes_on_the_results": {"notes": ["Another structure of this formula, one from the Materials Project in space group Cmmm, lies 94 meV per atom above the crystal."]}, "run_times": {"relaxation_and_ground_state": ["The learned potential PET-OMat, first guess at the structure, which DFT may not use (4 atoms): 15 s on 4 vCPUs (AMD EPYC).", "r²SCAN single point, 16 runs: from 4 s (4 atoms, 243 k-points, spin-polarised) to 25 s (8 atoms, 512 k-points, spin-polarised, light settings) on 4 vCPUs, summing to 4.7 min.", "r²SCAN single point, 7 runs (spin-polarised): from 11 s (8 atoms, 1,024 k-points) to 23 s (8 atoms, 2,304 k-points) on 16 vCPUs (AMD EPYC), summing to 1.9 min.", "r²SCAN relaxation, 9 runs (spin-polarised): from 8 s (8 atoms, 400 k-points, 4 steps) to 42 s (8 atoms, 2,304 k-points, 7 steps) on 16 vCPUs (AMD EPYC), summing to 3.5 min.", "r²SCAN single point (8 atoms, 480 k-points, spin-polarised, light settings): 52 s on 4 vCPUs (AMD EPYC).", "r²SCAN single point with band energies (8 atoms, 2,304 k-points, bands at 438 k-points, spin-polarised): 35 s on 16 vCPUs (AMD EPYC).", "Together these used 2.0 vCPU-hours."]}}